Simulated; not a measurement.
{"formula": "K2TlTaO4", "space_group": "Fmm2", "property": "refractive index and optical absorption", "method": {"name": "r²SCAN by independent particles, moved to HSE06's gap, without excitons, local fields, phonons or spin–orbit coupling", "program": "dft", "known_error": "In our tests on 54 crystals with direct gaps over 1.2 eV, it missed the refractive index measured below the gap by 3% on average, while Abbe numbers were about a quarter too high, and absorption near the edge was often only half the measured."}, "notes": ["The onsets share the error of HSE06's gap. In our tests on 35 oxides of early transition metals to which it gave over 4 eV, HSE06's gap was always wider than the measured one, mostly an edge of absorption, by 1.0 eV on average.", "Coordinates of k are in the reciprocal axes of the conventional cell.", "The remaining notes are on the crystal's structure and ground state.", "In a wide-gap oxide of Ti, V, Nb, Ta, Mo or W, the gap in r²SCAN is typically 0 to 15% below the measured edge of absorption, by our tests.", "With spin–orbit coupling a gap in r²SCAN is usually too narrow, so it needn't be nearer the real one than the gap without."], "caution": "Some of these results are doubtful; see the notes after them.", "structure": {"cell": {"a": 7.451, "b": 8.479, "c": 10.922}, "sites": [["K", "8b", 0.25, 0.25, 0], ["Tl", "4a", 0, 0, 0.227], ["Ta", "4a", 0, 0, 0.7574], ["O", "8c", 0, 0.1777, 0.6596], ["O", "8d", 0.2052, 0, 0.8562]], "relaxed_in": "r²SCAN", "starting_structure": "a calculated one from the Alexandria database"}, "values": {"refractive_index_at_long_wavelengths": 1.81, "electronic_permittivity": 3.26, "refractive_index_at_589_nm": 1.85, "refractive_index_at_589_nm_by_polarisation": {"along a": 1.9, "along b": 1.85, "along c": 1.81}, "birefringence_at_long_wavelengths": 0.078, "birefringence_at_589_nm": 0.092, "abbe_number": 24, "onset_of_direct_absorption_at_1_per_μm_eV": 4.43, "onset_above_band_gap_eV": 0.4, "onset_of_direct_absorption_at_10_per_μm_eV": 4.46, "direct_absorption_at_589_nm_per_μm": 0, "efficiency_of_an_ideal_solar_cell_0.5_μm_thick_by_direct_absorption_percent": 0.0}, "ground_state": {"method": "r²SCAN", "program": "dft", "energy_above_hull_meV_per_atom": 93, "magnetic_order": "none"}, "notes_on_the_results": {"notes": ["Every transition is moved up by 0.73 eV, which makes the least direct gap 4.43 eV, as in HSE06. The band gap in HSE06 is 4.03 eV, and without phonons nothing is absorbed between the two.", "The transition across r²SCAN's least direct gap, at the zone-boundary point k = (0.5, 0.5, 0.5), is allowed: its Kane energy 2|p|²/m is 1.18 eV, as a mean over polarisations (1.9 along a, 0.78 along b and 0.87 along c).", "Up to 11 eV, the mean ε₂, smoothed by 0.1 eV, has 5 peaks, of which the lowest in energy and the most prominent are 2.0 at 4.6 eV, 2.8 at 5.7 eV, 5.4 at 7.9 eV and 3.7 at 9.9 eV.", "Spin–orbit coupling, which is left out, narrows the least direct gap by 0.26 eV, and may move the onsets by as much."]}, "run_times": {"this_property": ["HSE06 single point with band energies (8 atoms, 32 k-points, bands at 2 k-points): 8 s on 16 vCPUs (Intel Xeon).", "r²SCAN single point with independent-particle optics (8 atoms, 96 k-points, 48-point k-mesh for the optics, 73 bands, k·p interpolation between the k-points): 60 s on 4 vCPUs (Intel Xeon).", "r²SCAN single point with independent-particle optics (8 atoms, 96 k-points, 1 k-point for the optics, 23 empty bands): 23 s on 4 vCPUs (Intel Xeon).", "Together these used 7.7 vCPU-minutes."]}}